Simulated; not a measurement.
{"formula": "ZrPd2Pt5", "space_group": "Fmmm", "property": "Bader charges", "method": {"name": "r²SCAN, with Bader's analysis of the density", "program": "our DFT code", "known_error": "In our tests on over 100 crystals, our DFT code's and VASP's mean charges of an element differed by 0.01 e in the median, and by about 0.3 e at most, in perchlorates, where our DFT code's match a calculation with all the electrons."}, "notes": ["Sites are numbered by element in the order of the structure's list, and are given only where an element's atoms differ by 0.05 e or more.", "A Bader charge is not an oxidation state: in a salt it's usually smaller, and in an alloy it also counts how the atoms share the space.", "Our own script averages the atoms' charges, and gives any maximum of the density on a bond between two like atoms of a non-metal or metalloid to those atoms.", "Electrons between the atoms, as in an electride, count as an atom's unless the density has a maximum there.", "The values leave out spin–orbit coupling."], "values": {"mean_charges_e": {"Zr": 1.93, "Pd": -0.01, "Pt": -0.38}, "charges_of_unlike_sites_e": {"Pt1": -0.3, "Pt2": -0.4}, "mean_basin_volumes_Å3": {"Zr": 11.4, "Pd": 14.6, "Pt": 17.0}}, "structure": {"cell": {"a": 5.61, "b": 7.936, "c": 11.296}, "sites": [["Zr", "4a", 0, 0, 0], ["Pd", "8i", 0, 0, 0.2522], ["Pt", "4b", 0, 0, 0.5], ["Pt", "16j", 0.25, 0.25, 0.1256]], "relaxed_in": "r²SCAN", "starting_structure": "a calculated one from the Alexandria database"}, "ground_state": {"method": "r²SCAN", "program": "our DFT code", "energy_above_hull_meV_per_atom": 34, "magnetic_order": "none"}, "notes_on_the_results": {"notes": ["The remaining notes are on the crystal's structure and ground state.", "The crystal lies 34 meV per atom above another structure of this formula, one built by analogy with a form of TaPd₂Pt₅, in space group I4/mmm."]}, "run_times": {"this_property": ["Our DFT code, r²SCAN single point with Bader charges (8 atoms, 800 k-points): 46 s on 4 vCPUs (Intel Xeon)."]}}